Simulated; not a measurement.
{"formula": "Co2MnSe6", "space_group": "C2/m", "property": "magnetic ground state among collinear orders", "method": {"name": "r²SCAN+rVV10", "program": "dft", "known_error": "On metals of V to Ni other than oxides and halides in our tests, it told rightly whether a magnet has a net moment or is an antiferromagnet in 82 of 96, made strong magnets' net moments 14% too large on average, and gave moments to 13 of 22 that have no magnetic order. Its competing phases and elements may have used any of our builds. Put on one zero, their energies agreed within 0.13 meV per atom in nine of ten, but about one magnetic run in fifty ended in another state."}, "notes": ["The moments are spins alone, and a site's is that within a sphere whose radius is about 0.4 of its atom's shortest bond.", "A label such as Se1 counts that element's sites, in the structure's order.", "Plain r²SCAN's moments in the antiferromagnetic metals that we tested were about right where the measured ones are large, but 1 to 2 μB too high where those are about 2 μB or less. Plain r²SCAN also gives moments, small or large, to many metals that have no magnetic order.", "Without a U, r²SCAN+rVV10 can turn an insulating sulfide or selenide with moments into a metal, as r²SCAN did GaV₄S₈ in our tests, though most such metals had no gap in HSE06 either."], "caution": "Some of these results are doubtful; see the notes after them.", "values": {"magnetic_order": "antiferromagnetic", "kind_of_order_is_decided_in_this_method": false, "net_moment_μB_per_formula_unit": 0.0, "site_moments_μB": {"Mn": [3.05, -3.05], "Se1": [0.05, -0.05], "Se3": [0.08, -0.08, 0.0]}, "list_of_orders": [{"order": "parallel spins", "energy_meV_per_magnetic_atom": 0}, {"order": "spins opposed in none of the Mn–Mn pairs at 3.43 Å, none at 6.07 Å and all at 9.01 Å", "energy_meV_per_magnetic_atom": 3.1}, {"order": "the ground state's order (spins opposed in half of the Mn–Mn pairs at 3.43 Å, 1/4 at 6.07 Å and 1/4 at 9.01 Å)", "energy_meV_per_magnetic_atom": 3.3}, {"order": "spins opposed in half of the Mn–Mn pairs at 3.43 Å, 3/4 at 6.07 Å and 1/4 at 9.01 Å", "energy_meV_per_magnetic_atom": 5.3}, {"order": "spins opposed in all of the Mn–Mn pairs at 3.43 Å, half at 6.07 Å and half at 9.01 Å", "energy_meV_per_magnetic_atom": 24}]}, "structure": {"cell": {"a": 11.707, "b": 3.422, "c": 9.711, "beta": 116.36}, "sites": [["Co", "4i", 0.3402, 0, 0.6726], ["Mn", "2a", 0, 0, 0], ["Se", "4i", 0.0062, 0, 0.2562], ["Se", "4i", 0.3167, 0, 0.4191], ["Se", "4i", 0.3336, 0, 0.9124]], "relaxed_in": "r²SCAN+rVV10", "starting_structure": "a calculated one from the Alexandria database"}, "ground_state": {"method": "r²SCAN+rVV10", "program": "dft", "energy_above_hull_meV_per_atom": 58}, "notes_on_the_results": {"notes": ["By their coarse meshes of k-points, the list's energies can be several meV off.", "The magnetic order is undecided, since the lowest states are too close to rank with confidence. One of them has a net moment of 2.7 μB per formula unit, and the values are for another. Spins are opposed in half of the Mn–Mn pairs at 3.42 Å. The spins form (1 1 −1) layers 3.2 Å apart, two up and two down.", "This is the lowest state found from 16 collinear starts. The list's distances and energies, per Mn, are from rougher runs with fewer k-points, on the structure relaxed from parallel spins. With the two compared states relaxed and with the full k-points, this state lies 1.5 meV per Mn below parallel spins. The list leaves out further states, from +8.0 up.", "By our own fit to the orders' energies, the couplings compete. So a non-collinear order, which this search leaves out, is likely to be lower on the undistorted crystal, although this order's distortion can make up for that.", "In its magnetic order, a distortion shifts atoms by up to 0.03 Å, which is averaged out in the structure that is given."]}}